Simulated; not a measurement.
{"formula": "Sc4Pt2AgAu", "space_group": "R-3m", "property": "Mössbauer parameters", "of": {"nucleus": "197Au"}, "method": {"name": "r²SCAN", "program": "dft", "known_error": "Those of linear gold(I) were 11 to 38% too small, and those of square-planar gold(III) up to 1.9 mm/s off, most of all where the measured one is near zero."}, "notes": ["Spin–orbit coupling is left out, which can move the gradients at and beside Pt and Au. In our tests it moved some heavy elements' by next to nothing, and Bi's in Bi₂Se₃ by over half.", "The line was fitted to shifts from −1.47 to +2.45 mm/s, so one outside that range may be further off."], "structure": {"cell": {"a": 4.71, "c": 23.181}, "sites": [["Sc", "6c", 0, 0, 0.1258], ["Sc", "6c", 0, 0, 0.376], ["Pt", "6c", 0, 0, 0.2537], ["Ag", "3a", 0, 0, 0], ["Au", "3b", 0, 0, 0.5]], "relaxed_in": "r²SCAN", "starting_structure": "a calculated one from the Alexandria database"}, "values": {"sites": {"Au": {"isomer_shift_mm_per_s": null, "quadrupole_splitting_mm_per_s": 0.15, "Vzz_1e21_V_per_m2": 1.42, "asymmetry": 0, "Vzz_axis": "along c (towards a neighbouring Sc)"}}}, "ground_state": {"method": "r²SCAN", "program": "dft", "energy_above_hull_meV_per_atom": 12, "magnetic_order": "none"}, "notes_on_the_results": {"notes": ["The parameters are for atoms at rest. Velocities are for the γ ray of 77.3 keV. The splitting has the sign of eQVzz, for the ground level's tabulated quadrupole moment Q of +547 mb (Stone, IAEA, INDC(NDS)-0833, 2021).", "At Au the isomer shift comes out as +6.20 mm/s.", "By Löwdin's projections in the DFT code, Au's d orbitals hold 9.59 electrons, and dxy + dx²−y² − (dxz + dyz)/2 − dz² is −0.01, with z along the axis of Vzz. These counts move charge from anions to cations, so they compare only between sites with like neighbours, and to about 0.03 electron. A positive imbalance makes Vzz more positive, but uneven p orbitals, which aren't counted, often outweigh it.", "The isomer shift is against a source in Pt, from the density at the nucleus by a straight line that is fitted to the measured shifts of 12 sites. It misses those by nearly a fifth of their range, so the shift isn't given as a value."]}, "run_times": {"this_property": ["r²SCAN single point with electric field gradients (8 atoms, 2,916 k-points): 40 s on 4 vCPUs (Intel Xeon).", "r²SCAN single point with electric field gradients on a coarser k-mesh as a check (8 atoms, 1,372 k-points): 33 s on 4 vCPUs (Intel Xeon).", "r²SCAN single point (8 atoms, 784 k-points): 21 s on 4 vCPUs (AMD EPYC).", "Together these used 6.3 vCPU-minutes."]}}